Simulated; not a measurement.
{"formula": "Hf3Pd", "space_group": "P4/mmm", "property": "electric field gradients and quadrupole couplings", "method": {"name": "r²SCAN", "program": "our DFT code", "known_error": "In our tests on 74 crystals, 83 quadrupole couplings of various elements lay typically 10% from the measured ones, and within 25% four times in five, though small ones can be far off."}, "notes": ["The gradients are for atoms at rest. Vzz is the tensor's principal value of largest size. A coupling is the size of eQVzz/h, for the isotope's tabulated quadrupole moment Q (Stone, IAEA, INDC(NDS)-0833, 2021). A site's number counts its element's sites in the structure's order.", "Spin–orbit coupling is left out, which can move the gradients at and beside Hf. In our tests it moved some heavy elements' by next to nothing, and Bi's in Bi₂Se₃ by over half.", "The gradient at Pd is what is left of large parts that cancel. In our repeats of gradients over 0.3 × 10²¹ V/m² that passed our other checks, our DFT code's and VASP's sizes differed by over a quarter at 3 of 36 sites of Pd and 12 of 55 of Pt."], "caution": "Some of these results are doubtful; see the notes after them.", "structure": {"cell": {"a": 3.232, "c": 7.633}, "sites": [["Hf", "1a", 0, 0, 0], ["Hf", "2h", 0.5, 0.5, 0.2725], ["Pd", "1b", 0, 0, 0.5]], "relaxed_in": "r²SCAN", "starting_structure": "a calculated one from the Alexandria database"}, "values": {"sites": {"Hf1": {"Vzz_1e21_V_per_m2": 13.2, "asymmetry": 0.0, "Vzz_axis": "along c", "isotope": "177Hf", "quadrupole_coupling_size_MHz": 1078, "highest_NQR_line_MHz": 231}, "Hf2": {"Vzz_1e21_V_per_m2": 3.14, "asymmetry": 0.0, "Vzz_axis": "along c", "isotope": "177Hf", "quadrupole_coupling_size_MHz": 256, "highest_NQR_line_MHz": 54.9}, "Pd": {"Vzz_1e21_V_per_m2": -4.66, "asymmetry": 0.0, "isotope": "105Pd", "quadrupole_coupling_size_MHz": 74.4, "highest_NQR_line_MHz": 22.3}}}, "ground_state": {"method": "r²SCAN", "program": "our DFT code", "energy_above_hull_meV_per_atom": 42, "magnetic_order": "none"}, "notes_on_the_results": {"notes": ["At Pd, a coarser mesh of k-points may change the gradient by up to a quarter, or by 0.04 × 10²¹ V/m² where it is small."]}, "run_times": {"this_property": ["Our DFT code, r²SCAN single point with electric field gradients (4 atoms, 12,500 k-points): 23 s on 16 vCPUs (AMD EPYC).", "Our DFT code, r²SCAN single point with electric field gradients (4 atoms, 5,054 k-points): 42 s on 4 vCPUs (AMD EPYC).", "Together these used 8.9 vCPU-minutes."]}}